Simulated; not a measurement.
{"formula": "Cu2ZnSnSe4", "space_group": "I-42m", "property": "formation and cohesive energy", "units": {"formation energy": "eV per atom", "cohesive energy": "eV per atom"}, "notes": ["These energies are for 0 K, without zero-point motion, and without spin–orbit coupling unless their method names it.", "The starting structure is a calculated one from the Materials Project, with 8 atoms in the primitive cell.", "A method without structure_from relaxed the crystal itself. Its time sums all of its runs on this crystal, with any search of magnetic orders. A method with structure_from starts from that ground state, whose runs its time leaves out, and so does one with relaxed_again_from, which then relaxes the crystal by its own method. Runs on elements and free atoms, which many crystals share, are mostly left out too. Machines differ, so like runs' times can differ severalfold. K-points are counted before symmetry."], "calculated": {"the local density approximation": [{"method": "LDA", "program": "our DFT code", "notes": ["Its PAW files were made for PBE, and in tests two programs' LDA formation energies typically differed by 0.01 eV per atom, and by 0.02 in oxides."], "values": {"formation energy": -0.353}, "vCPU_hours": 0.24, "longest_run": "Our DFT code, LDA single point (8 atoms, 200 k-points, spin-polarised, light settings): 40 s on 4 vCPUs (AMD EPYC)"}], "GGAs": [{"method": "AM05", "program": "VASP 6.6.1", "values": {"formation energy": -0.363}}, {"method": "BLYP", "program": "our DFT code", "values": {"formation energy": -0.425}, "vCPU_hours": 0.21, "longest_run": "Our DFT code, BLYP relaxation (8 atoms, 200 k-points, 5 steps): 32 s on 4 vCPUs (AMD EPYC)"}, {"method": "PBE", "program": "VASP 6.6.1", "values": {"formation energy": -0.389}}, {"method": "PBE", "program": "our DFT code", "values": {"formation energy": -0.389}, "vCPU_hours": 0.28, "longest_run": "Our DFT code, PBE relaxation (8 atoms, 200 k-points, 5 steps): 72 s on 4 vCPUs (AMD EPYC)"}, {"method": "PBEsol", "program": "our DFT code", "values": {"formation energy": -0.359}, "vCPU_hours": 0.27, "longest_run": "Our DFT code, PBEsol single point with band energies (8 atoms, 245 k-points, bands at 114 k-points): 48 s on 4 vCPUs (AMD EPYC)"}, {"method": "PBEsol", "program": "VASP 6.6.1", "values": {"formation energy": -0.359}}, {"method": "revPBE", "program": "our DFT code", "values": {"formation energy": -0.361}, "vCPU_hours": 0.32, "longest_run": "Our DFT code, revPBE single point (8 atoms, 200 k-points, spin-polarised, light settings): 47 s on 4 vCPUs (Intel Xeon)"}, {"method": "RPBE", "program": "our DFT code", "values": {"formation energy": -0.356}, "vCPU_hours": 0.26, "longest_run": "Our DFT code, RPBE single point (8 atoms, 144 k-points, spin-polarised, light settings): 46 s on 4 vCPUs (AMD EPYC)"}], "GGAs with dispersion forces": [{"method": "BEEF-vdW", "program": "VASP 6.6.1", "values": {"formation energy": -0.391}}, {"method": "optB86b-vdW", "program": "VASP 6.6.1", "values": {"formation energy": -0.358}}, {"method": "optB88-vdW", "program": "VASP 6.6.1", "values": {"formation energy": -0.388}}, {"method": "PBE+D3", "program": "our DFT code", "values": {"formation energy": -0.327}, "vCPU_hours": 0.23, "longest_run": "Our DFT code, PBE+D3 relaxation (8 atoms, 200 k-points, 5 steps): 26 s on 4 vCPUs (AMD EPYC)"}, {"method": "rev-vdW-DF2", "program": "VASP 6.6.1", "values": {"formation energy": -0.369}}, {"method": "revPBE+D3", "program": "our DFT code", "values": {"formation energy": -0.272}, "vCPU_hours": 0.28, "longest_run": "Our DFT code, revPBE+D3 single point with band energies (8 atoms, 245 k-points, bands at 114 k-points): 50 s on 4 vCPUs (AMD EPYC)"}, {"method": "rVV10", "program": "VASP 6.6.1", "values": {"formation energy": -0.359}}, {"method": "vdW-DF-cx", "program": "VASP 6.6.1", "values": {"formation energy": -0.337}}, {"method": "vdW-DF2", "program": "VASP 6.6.1", "values": {"formation energy": -0.418}}, {"method": "vdW-DF3-opt2", "program": "VASP 6.6.1", "values": {"formation energy": -0.363}}], "meta-GGAs": [{"method": "LAK", "program": "VASP 6.6.1", "values": {"formation energy": -0.498}}, {"method": "MS2", "program": "VASP 6.6.1", "values": {"formation energy": -0.326}}, {"method": "OFR2", "program": "VASP 6.6.1", "notes": ["In our tests this functional took one or more elements, which it isn't run on, to energies that seem too low by over 0.1 eV per atom. A compound could do the same."], "values": {"formation energy": -0.413}}, {"method": "r²SCAN", "program": "our DFT code", "values": {"formation energy": -0.471, "cohesive energy": 3.3}, "vCPU_hours": 0.31, "longest_run": "Our DFT code, r²SCAN single point with band energies (8 atoms, 245 k-points, bands at 105 k-points): 42 s on 4 vCPUs (AMD EPYC)"}, {"method": "r²SCAN", "program": "VASP 6.6.1", "values": {"formation energy": -0.474, "cohesive energy": 3.3}}, {"method": "r²SCAN", "program": "ABINIT 10.8.3", "values": {"formation energy": -0.47}}, {"method": "r²SCAN+D3", "program": "our DFT code", "values": {"formation energy": -0.45}, "vCPU_hours": 0.34, "longest_run": "Our DFT code, r²SCAN+D3 relaxation (8 atoms, 200 k-points, 5 steps): 46 s on 4 vCPUs (AMD EPYC)"}, {"method": "r²SCAN+D4", "program": "our DFT code", "values": {"formation energy": -0.461}, "vCPU_hours": 0.34, "longest_run": "Our DFT code, r²SCAN+D4 relaxation (8 atoms, 200 k-points, 5 steps): 46 s on 4 vCPUs (AMD EPYC)"}, {"method": "r²SCAN+rVV10", "program": "our DFT code", "values": {"formation energy": -0.457, "cohesive energy": 3.48}, "vCPU_hours": 0.54, "longest_run": "Our DFT code, r²SCAN+rVV10 single point (8 atoms, 200 k-points, spin-polarised, light settings): 67 s on 4 vCPUs (Intel Xeon)"}, {"method": "SCAN", "program": "VASP 6.6.1", "values": {"formation energy": -0.414}}, {"method": "r²SCAN+rVV10, corrected for spin–orbit coupling", "program": "our DFT code", "structure_from": "r²SCAN+rVV10", "spin_orbit_shift_from": {"formation energy": "r²SCAN+rVV10+SOC in our DFT code"}, "values": {"formation energy": -0.455}, "vCPU_hours": 0.35, "longest_run": "Our DFT code, r²SCAN+rVV10+SOC single point with density of states (8 atoms, 5×5×5 k-mesh, 10×10×10 k-mesh for the density of states): 55 s on 16 vCPUs (AMD EPYC)"}, {"method": "r²SCAN, corrected for spin–orbit coupling", "program": "our DFT code", "structure_from": "r²SCAN", "spin_orbit_shift_from": {"formation energy": "r²SCAN+SOC in our DFT code"}, "values": {"formation energy": -0.469}, "vCPU_hours": 0.29, "longest_run": "Our DFT code, r²SCAN+SOC single point with density of states (8 atoms, 5×5×5 k-mesh, 10×10×10 k-mesh for the density of states): 54 s on 16 vCPUs (AMD EPYC)"}], "hybrid functionals": [{"method": "B3LYP", "program": "our DFT code", "values": {"formation energy": -0.538}, "vCPU_hours": 2.4, "longest_run": "Our DFT code, B3LYP single point with band energies (8 atoms, 75 k-points, bands at 2 k-points): 1.7 min on 16 vCPUs (Intel Xeon)"}, {"method": "HSE06", "program": "our DFT code", "values": {"formation energy": -0.525}, "vCPU_hours": 2.8, "longest_run": "Our DFT code, HSE06 relaxation (8 atoms, 75 k-points, 4 steps): 2.6 min on 16 vCPUs (AMD EPYC)"}, {"method": "HSE06+D3", "program": "our DFT code", "values": {"formation energy": -0.479}, "vCPU_hours": 3.1, "longest_run": "Our DFT code, HSE06+D3 relaxation (8 atoms, 75 k-points, 5 steps): 2.3 min on 16 vCPUs (AMD EPYC)"}, {"method": "HSEsol", "program": "our DFT code", "values": {"formation energy": -0.522}, "vCPU_hours": 3.3, "longest_run": "Our DFT code, HSEsol relaxation (8 atoms, 75 k-points, 5 steps): 2.9 min on 16 vCPUs (Intel Xeon)"}, {"method": "PBE0", "program": "our DFT code", "values": {"formation energy": -0.533}, "vCPU_hours": 2.0, "longest_run": "Our DFT code, PBE0 single point (8 atoms, 75 k-points, spin-polarised): 77 s on 16 vCPUs (AMD EPYC)"}, {"method": "r²SCAN0", "program": "our DFT code", "values": {"formation energy": -0.595}, "vCPU_hours": 1.9, "longest_run": "Our DFT code, r²SCAN0 single point (8 atoms, 75 k-points, spin-polarised): 88 s on 16 vCPUs (AMD EPYC)"}, {"method": "r²SCANh", "program": "our DFT code", "values": {"formation energy": -0.521}, "vCPU_hours": 2.0, "longest_run": "Our DFT code, r²SCANh relaxation (8 atoms, 75 k-points, 4 steps): 84 s on 16 vCPUs (Intel Xeon)"}, {"method": "HSE06, corrected for spin–orbit coupling", "program": "our DFT code", "structure_from": "HSE06", "spin_orbit_shift_from": {"formation energy": "r²SCAN+SOC in our DFT code"}, "values": {"formation energy": -0.523}, "vCPU_hours": 2.0, "longest_run": "Our DFT code, HSE06+SOC single point (8 atoms, 75 k-points): 2.0 min on 16 vCPUs (Intel Xeon)"}]}, "without_a_value": [{"methods": ["revTPSS in VASP"], "why": "Our set-up doesn't run it."}, {"methods": ["r²SCAN-L in VASP"], "why": "Our set-up doesn't run it."}], "notes_on_the_results": {"notes": ["This is the stannite ordering. Neutron studies find the kesterite ordering, with Cu and Zn partly mixed."]}}